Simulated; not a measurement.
{"formula": "LaCo2Zn", "space_group": "R-3m", "property": "orbital make-up of the electronic states", "method": {"name": "r²SCAN, with Löwdin's projections of the states", "program": "our DFT code", "known_error": "In our tests on 61 crystals, our DFT code and VASP agreed within 0.05 eV on a centre and 1 point on a share nine times in ten, but another choice of orbitals often changes a share by 10 to 60% of itself, and typically moves a centre by 0.1 eV, or by 0.3 for an early metal's d and 0.7 for a metal's p."}, "notes": ["Our DFT code projects the states on free atoms' orbitals, made orthogonal by Löwdin's method, and our own script averages over energy, so counts and shares are approximate.", "A shell's centre is the mean energy of the middle 80% of its filled states, over all its element's atoms, and its marks are the means around their 10% and 90% points. Its count includes its share of the bonds, so a formally empty shell has one too.", "In our tests against measurement (in arXiv:1505.05245 and arXiv:2007.11150), r²SCAN put the d states of Zn and Cd 1.6 to 3.2 eV too high.", "Energies are from the Fermi level, and states are counted down to −12 eV, or −17 for La 5d and Zn 3d. A shell may have gaps between its marks, so its centre is a mean and needn't be a level. Weight in a distant band can pull a mark far out, and the centre too.", "Densities of states are of both spins, and are converged to about 5%, except beside narrow peaks and in dips. Those at the Fermi level are averaged over about 0.1 eV, so beside a steep edge they take in its tail.", "The rest of the states lies in shells that aren't named, such as most elements' outer s, or in no orbital, as between the atoms. Most metals' empty p shells aren't projected on, so their neighbours' counts and shares take in part of that weight.", "The d shell of La is wide enough to take in part of the neighbours' states, so its weight in the filled states and at the Fermi level can be too high.", "The f shell of La is empty in the free atom, so its count is mixed in from other states, and its weight in the filled states and at the Fermi level depends much on the projection.", "The remaining notes are on the crystal's structure and ground state.", "r²SCAN puts the magnetic metals Cr, Fe and Co too low in energy beside many of their compounds, so one that has been made can seem unstable, most of all where that element is among its competing phases.", "r²SCAN can give a metal moments that are too large, or that the real one lacks, and can choose the wrong order."], "values": {"filled_shells": {"La 5d": {"electrons_per_atom": 2.4, "centre_eV": -2.19, "lower_mark_eV": -5.2, "upper_mark_eV": -0.3}, "La 4f": {"electrons_per_atom": 0.2, "centre_eV": -1.8, "lower_mark_eV": -3.9, "upper_mark_eV": -0.4}, "Co 3d": {"electrons_per_atom": 7.8, "centre_eV": -2.49, "lower_mark_eV": -4.0, "upper_mark_eV": -1.1}, "Zn 3d": {"electrons_per_atom": 9.9, "centre_eV": -7.41, "lower_mark_eV": -7.6, "upper_mark_eV": -7.1}}, "states_at_the_fermi_level_per_eV_per_atom": 0.58, "mean_states_per_eV_per_atom_in_ranges_from_the_fermi_level": {"−1.5 to 0 eV": 0.83, "−0.3 to 0 eV": 0.5, "0 to 0.3 eV": 0.78, "0 to 1.5 eV": 1.05}, "shares_at_the_fermi_level_percent": {"Co 3d": 39, "La 5d": 34, "La 4f": 4, "Zn 3d": 1, "the rest": 22}, "states_at_the_fermi_level_per_eV_per_atom_of_its_element": {"La 5d": 0.8, "La 4f": 0.083, "Co 3d": 0.45, "Zn 3d": 0.014}}, "structure": {"cell": {"a": 4.191, "c": 15.129}, "sites": [["La", "3a", 0, 0, 0], ["Co", "6c", 0, 0, 0.1804], ["Zn", "3b", 0, 0, 0.5]], "relaxed_in": "r²SCAN", "starting_structure": "a calculated one from the Alexandria database"}, "ground_state": {"method": "r²SCAN", "program": "our DFT code", "energy_above_hull_meV_per_atom": 95, "magnetic_order": "antiferromagnetic"}, "notes_on_the_results": {"notes": ["Within 1.5 eV of the Fermi level the density of states, per eV and atom and averaged over about 0.1 eV, is highest (1.94) at the lower end of that range. Within 1.5 eV of the Fermi level it is lowest (0.45) at −0.70 eV.", "The remaining notes are on the crystal's structure and ground state.", "The crystal lies 95 meV per atom above another structure of this formula, one from Alexandria in space group Pmma."]}, "run_times": {"this_property": ["Our DFT code, r²SCAN single point with density of states (8 atoms, 10×10×10 k-mesh, 18×18×18 k-mesh for the density of states, spin-polarised): 97 s on 16 vCPUs (Intel Xeon)."]}}